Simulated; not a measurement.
{"material": "Sc(0001) on ReB₂(10−10) (rhenium diboride structure)", "family": "metal films on ceramics with which they would react", "design": {"metal": "Sc(0001)", "substrate": "ReB2(10-10)"}, "interface": "Sc(0001) on ReB₂(10−10) (rhenium diboride structure)", "metal_structure": "hcp", "model": "A clean film on a clean face, at 0 K. It is strained to a common cell with at least six of its atoms to a layer, and never to a smaller one or a multiple of that, even where the two lattices match, so it usually meets the face at many different sites. The work of adhesion is the work to part them, or twice the metal's surface energy if that is less. The contact angle follows from it by the Young–Dupré equation.", "method": "r²SCAN+rVV10 with PAW at 450 eV, in the DFT code. The learned potential PET-MAD searched for the face's reconstruction and the film's placing, and DFT relaxed the lowest that it found, with the ceramic's lower half held and the film's outer layers rigid. There is no dipole correction. Each material's crystal and surface energy, and an insulator's band edges, were calculated once beforehand, and aren't among this design's timed runs.", "check_against_measurements": {"summary": "This method failed its check. On 45 pairs that would react, changes in the work of adhesion were 1.3 J/m² from those of liquid drops, mostly read at second hand, where 0.45 was allowed and predicting none gives 0.94. Under half of the large changes had the right sign. The drops' works were divided by 0.78, for temperature. A real drop lies on the products of its reaction, while this film lies on the unreacted crystal. The angle was not scored, and the height and any barrier are unchecked.", "properties": {}}, "work_of_adhesion_J_per_m2": 3.0, "work_to_part_J_per_m2": 5.01, "work_to_part_before_sides_relax_J_per_m2": 5.47, "work_to_part_by_PET_MAD_J_per_m2": 4.49, "given_back_as_sides_relax_J_per_m2": {"film": 0.23, "ceramic": 0.24}, "contact_angle_degrees": 0, "metal_surface_energy_J_per_m2": 1.5, "ceramic_surface_energy_mean_of_both_faces_J_per_m2": 3.74, "first_layer_above_highest_ceramic_atom_angstrom": 1.9, "first_layer_to_nearest_ceramic_atom": {"Sc–Re": {"least_angstrom": 2.75, "mean_angstrom": 2.88, "film_atoms": 9, "film_atoms_near_the_least": 8, "near_means_within_angstrom": 0.35}, "Sc–B": {"least_angstrom": 2.42, "mean_angstrom": 2.6, "film_atoms": 9, "film_atoms_near_the_least": 7, "near_means_within_angstrom": 0.35}}, "in_the_top_angstrom_of_a_cell_of_the_bare_face": "2 Re and 4 B", "area_angstrom2": 86.4, "film_principal_strains": [0.008, -0.0014], "angle_as_laid_between_film_shortest_in_plane_bond_and_face_shortest_repeat_degrees": 29.8, "k_mesh": [5, 2, 1], "crystals": ["ReB₂ is indexed in P63/mmc, with a = 2.897 Å, c = 7.457 Å, as DFT relaxed it. It started from the Crystallography Open Database's entry 2310090, which PET-MAD relaxed first."], "structure_relaxed_by_PET_MAD": {"cell_angstrom": [[-5.794, 0.0, 0.0], [-2.897, -14.914, 0.0], [0.0, 0.0, 29.09]], "elements": ["Re", "Re", "Re", "Re", "B", "B", "B", "B", "B", "B", "B", "B", "Re", "Re", "Re", "Re", "B", "B", "B", "B", "B", "B", "B", "B", "Re", "Re", "Re", "Re", "B", "B", "B", "B", "B", "B", "B", "B", "Re", "Re", "Re", "Re", "B", "B", "B", "B", "B", "B", "B", "B", "Re", "Re", "Re", "Re", "B", "B", "B", "B", "B", "B", "B", "B", "Re", "Re", "Re", "Re", "B", "B", "B", "B", "B", "B", "B", "B", "Re", "Re", "Re", "Re", "B", "B", "B", "B", "B", "B", "B", "B", "Re", "Re", "Re", "Re", "B", "B", "B", "B", "B", "B", "B", "B", "Sc", "Sc", "Sc", "Sc", "Sc", "Sc", "Sc", "Sc", "Sc", "Sc", "Sc", "Sc", "Sc", "Sc", "Sc", "Sc", "Sc", "Sc", "Sc", "Sc", "Sc", "Sc", "Sc", "Sc", "Sc", "Sc", "Sc", "Sc", "Sc", "Sc", "Sc", "Sc", "Sc", "Sc", "Sc", "Sc"], "positions_angstrom": [[-5.793, -5.593, 5.502], [-2.896, -5.593, 5.502], [-5.793, -13.05, 5.502], [-2.896, -13.05, 5.502], [-5.793, -3.385, 5.5], [-2.896, -3.385, 5.5], [-5.793, -10.842, 5.5], [-2.896, -10.842, 5.5], [-5.793, -0.344, 5.502], [-2.896, -0.344, 5.502], [-5.793, -7.801, 5.502], [-2.896, -7.801, 5.502], [-4.345, -1.865, 6.213], [-1.448, -1.865, 6.213], [-4.345, -9.322, 6.213], [-7.242, -9.322, 6.213], [-4.345, -4.083, 6.113], [-1.447, -4.083, 6.113], [-4.345, -11.54, 6.113], [-7.242, -11.54, 6.113], [-4.345, -7.103, 6.113], [-1.447, -7.103, 6.113], [-4.345, -14.56, 6.113], [-7.242, -14.56, 6.113], [-4.346, -5.593, 7.865], [-1.448, -5.593, 7.865], [-4.346, -13.05, 7.865], [-7.243, -13.05, 7.865], [-4.346, -3.378, 7.872], [-1.448, -3.378, 7.872], [-4.346, -10.835, 7.872], [-7.243, -10.835, 7.872], [-4.346, -0.35, 7.872], [-1.448, -0.35, 7.872], [-4.346, -7.807, 7.872], [-7.243, -7.807, 7.872], [-5.794, -1.864, 8.704], [-2.897, -1.864, 8.704], [-5.794, -9.321, 8.704], [-2.897, -9.321, 8.704], [-5.794, -4.087, 8.704], [-2.897, -4.087, 8.704], [-5.794, -11.544, 8.704], [-2.897, -11.544, 8.704], [-5.794, -7.098, 8.704], [-2.897, -7.098, 8.704], [-5.794, -14.555, 8.704], [-2.897, -14.555, 8.704], [-5.781, -5.594, 10.409], [-2.906, -5.594, 10.409], [-5.792, -13.052, 10.384], [-2.895, -13.052, 10.384], [-5.788, -3.374, 10.39], [-2.903, -3.374, 10.39], [-5.792, -10.824, 10.376], [-2.9, -10.825, 10.378], [-5.792, -0.362, 10.376], [-2.899, -0.362, 10.377], [-5.787, -7.812, 10.39], [-2.903, -7.812, 10.39], [-4.345, -1.873, 11.241], [-1.448, -1.867, 11.201], [-4.346, -9.319, 11.24], [-7.242, -9.324, 11.202], [-4.345, -4.091, 11.268], [-1.448, -4.075, 11.202], [-4.346, -11.53, 11.194], [-7.243, -11.537, 11.199], [-4.345, -7.098, 11.269], [-1.448, -7.112, 11.203], [-4.345, -14.565, 11.2], [-7.244, -14.571, 11.195], [-4.343, -5.597, 13.006], [-1.446, -5.596, 12.853], [-4.343, -13.058, 12.856], [-7.24, -13.05, 12.855], [-4.347, -3.387, 12.979], [-1.447, -3.372, 12.884], [-4.35, -10.867, 12.896], [-7.241, -10.849, 12.881], [-4.35, -0.324, 12.896], [-1.448, -0.344, 12.88], [-4.348, -7.807, 12.981], [-7.242, -7.819, 12.88], [-5.802, -1.833, 13.667], [-2.887, -1.832, 13.664], [-5.804, -9.362, 13.667], [-2.885, -9.365, 13.664], [-5.87, -4.072, 13.781], [-2.817, -4.069, 13.785], [-5.78, -11.581, 13.68], [-2.916, -11.573, 13.662], [-5.874, -7.122, 13.784], [-2.816, -7.124, 13.788], [-5.813, -14.537, 13.663], [-2.882, -14.527, 13.679], [-7.243, -5.602, 15.607], [-4.336, -3.766, 15.648], [-7.241, -2.58, 15.855], [-7.246, -8.627, 15.865], [-4.342, -7.431, 15.646], [-7.276, -11.961, 15.604], [-10.151, -10.752, 15.643], [-7.255, -15.364, 15.653], [-10.173, -14.145, 15.6], [-8.213, -7.185, 18.436], [-5.335, -5.577, 18.336], [-8.216, -3.959, 18.437], [-8.209, -10.515, 18.436], [-5.309, -8.905, 18.428], [-8.226, -13.837, 18.333], [-5.326, -12.232, 18.337], [-5.311, -2.249, 18.428], [-11.103, -15.556, 18.434], [-7.241, -5.582, 20.998], [-4.344, -3.925, 20.998], [-7.241, -2.268, 20.998], [-7.241, -8.896, 20.998], [-4.344, -7.239, 20.998], [-7.241, -12.21, 20.998], [-10.139, -10.553, 20.998], [-7.241, -15.524, 20.998], [-10.139, -13.867, 20.998], [-8.207, -7.239, 23.59], [-5.31, -5.582, 23.59], [-8.207, -3.925, 23.59], [-8.207, -10.553, 23.59], [-5.31, -8.896, 23.59], [-8.207, -13.867, 23.59], [-5.31, -12.21, 23.59], [-5.31, -2.268, 23.59], [-11.104, -15.524, 23.59]]}, "structure_relaxed_by_DFT": {"cell_angstrom": [[-5.794, 0.0, 0.0], [-2.897, -14.914, 0.0], [0.0, 0.0, 29.09]], "elements": ["Re", "Re", "Re", "Re", "B", "B", "B", "B", "B", "B", "B", "B", "Re", "Re", "Re", "Re", "B", "B", "B", "B", "B", "B", "B", "B", "Re", "Re", "Re", "Re", "B", "B", "B", "B", "B", "B", "B", "B", "Re", "Re", "Re", "Re", "B", "B", "B", "B", "B", "B", "B", "B", "Re", "Re", "Re", "Re", "B", "B", "B", "B", "B", "B", "B", "B", "Re", "Re", "Re", "Re", "B", "B", "B", "B", "B", "B", "B", "B", "Re", "Re", "Re", "Re", "B", "B", "B", "B", "B", "B", "B", "B", "Re", "Re", "Re", "Re", "B", "B", "B", "B", "B", "B", "B", "B", "Sc", "Sc", "Sc", "Sc", "Sc", "Sc", "Sc", "Sc", "Sc", "Sc", "Sc", "Sc", "Sc", "Sc", "Sc", "Sc", "Sc", "Sc", "Sc", "Sc", "Sc", "Sc", "Sc", "Sc", "Sc", "Sc", "Sc", "Sc", "Sc", "Sc", "Sc", "Sc", "Sc", "Sc", "Sc", "Sc"], "positions_angstrom": [[-5.793, -5.593, 5.502], [-2.896, -5.593, 5.502], [-5.793, -13.05, 5.502], [-2.896, -13.05, 5.502], [-5.793, -3.385, 5.5], [-2.896, -3.385, 5.5], [-5.793, -10.842, 5.5], [-2.896, -10.842, 5.5], [-5.793, -0.344, 5.502], [-2.896, -0.344, 5.502], [-5.793, -7.801, 5.502], [-2.896, -7.801, 5.502], [-4.345, -1.865, 6.213], [-1.448, -1.865, 6.213], [-4.345, -9.322, 6.213], [-7.242, -9.322, 6.213], [-4.345, -4.083, 6.113], [-1.447, -4.083, 6.113], [-4.345, -11.54, 6.113], [-7.242, -11.54, 6.113], [-4.345, -7.103, 6.113], [-1.447, -7.103, 6.113], [-4.345, -14.56, 6.113], [-7.242, -14.56, 6.113], [-4.346, -5.593, 7.865], [-1.448, -5.593, 7.865], [-4.346, -13.05, 7.865], [-7.243, -13.05, 7.865], [-4.346, -3.378, 7.872], [-1.448, -3.378, 7.872], [-4.346, -10.835, 7.872], [-7.243, -10.835, 7.872], [-4.346, -0.35, 7.872], [-1.448, -0.35, 7.872], [-4.346, -7.807, 7.872], [-7.243, -7.807, 7.872], [-5.794, -1.864, 8.704], [-2.897, -1.864, 8.704], [-5.794, -9.321, 8.704], [-2.897, -9.321, 8.704], [-5.794, -4.087, 8.704], [-2.897, -4.087, 8.704], [-5.794, -11.544, 8.704], [-2.897, -11.544, 8.704], [-5.794, -7.098, 8.704], [-2.897, -7.098, 8.704], [-5.794, -14.555, 8.704], [-2.897, -14.555, 8.704], [-5.784, -5.592, 10.418], [-2.906, -5.592, 10.421], [-5.793, -13.049, 10.41], [-2.896, -13.049, 10.41], [-5.784, -3.375, 10.388], [-2.906, -3.374, 10.387], [-5.792, -10.823, 10.378], [-2.898, -10.823, 10.379], [-5.791, -0.361, 10.378], [-2.897, -0.361, 10.379], [-5.784, -7.81, 10.388], [-2.905, -7.81, 10.387], [-4.345, -1.874, 11.231], [-1.446, -1.861, 11.2], [-4.345, -9.31, 11.23], [-7.241, -9.324, 11.201], [-4.344, -4.094, 11.272], [-1.448, -4.069, 11.2], [-4.344, -11.529, 11.199], [-7.241, -11.535, 11.211], [-4.345, -7.091, 11.271], [-1.448, -7.115, 11.199], [-4.344, -14.563, 11.21], [-7.242, -14.569, 11.199], [-4.342, -5.592, 13.006], [-1.447, -5.592, 12.839], [-4.34, -13.029, 12.883], [-7.236, -13.069, 12.883], [-4.341, -3.384, 12.974], [-1.448, -3.373, 12.886], [-4.346, -10.838, 12.893], [-7.236, -10.845, 12.898], [-4.346, -0.347, 12.893], [-1.442, -0.339, 12.897], [-4.34, -7.8, 12.974], [-7.242, -7.811, 12.887], [-5.801, -1.84, 13.643], [-2.883, -1.835, 13.64], [-5.8, -9.343, 13.644], [-2.883, -9.35, 13.639], [-5.866, -4.068, 13.754], [-2.819, -4.069, 13.773], [-5.767, -11.543, 13.658], [-2.919, -11.538, 13.64], [-5.866, -7.115, 13.754], [-2.82, -7.115, 13.772], [-5.816, -14.56, 13.638], [-2.871, -14.554, 13.657], [-7.301, -5.591, 15.584], [-4.345, -3.716, 15.625], [-7.259, -2.556, 15.894], [-7.259, -8.624, 15.891], [-4.344, -7.463, 15.626], [-7.264, -11.924, 15.554], [-10.148, -10.722, 15.651], [-7.255, -15.366, 15.643], [-10.161, -14.168, 15.555], [-8.28, -7.219, 18.456], [-5.405, -5.59, 18.33], [-8.275, -3.972, 18.463], [-8.265, -10.532, 18.449], [-5.346, -8.943, 18.46], [-8.299, -13.816, 18.358], [-5.402, -12.278, 18.36], [-5.344, -2.235, 18.458], [-11.162, -15.561, 18.448], [-7.276, -5.587, 21.018], [-4.378, -3.93, 21.018], [-7.276, -2.273, 21.018], [-7.276, -8.901, 21.018], [-4.378, -7.244, 21.018], [-7.276, -12.215, 21.018], [-10.173, -10.558, 21.018], [-7.276, -15.53, 21.018], [-10.173, -13.872, 21.018], [-8.241, -7.244, 23.611], [-5.344, -5.587, 23.611], [-8.241, -3.93, 23.611], [-8.241, -10.558, 23.611], [-5.344, -8.901, 23.611], [-8.241, -13.872, 23.611], [-5.344, -12.215, 23.611], [-5.344, -2.273, 23.611], [-11.139, -15.53, 23.611]]}, "work_of_adhesion_is_capped": "The calculated work to part is larger than the metal's own work of cohesion, so the work of adhesion is the latter. The work to part is the interface's, and a margin of under about 0.1 J/m² doesn't settle which would break first.", "notes_on_the_results": {"warnings": ["By PET-MAD's energies of known phases, these two would react, by 0.44 eV an atom. This is their contact before any new phase has grown."]}, "run_times": ["search of a film's placings with PET-MAD (132 atoms): 107 s on 16 vCPUs (AMD EPYC).", "r²SCAN+rVV10 relaxation of a slab, 5 runs (36 to 132 atoms): 39 to 666 s each on 16 vCPUs (Intel Xeon)."]}